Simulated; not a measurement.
{"formula": "Sc4AuAl3", "space_group": "P4/mmm", "property": "plasma frequency and Fermi velocity", "method": {"name": "r²SCAN", "program": "The DFT code and BoltzTraP2 26.3.1", "known_error": "In our tests on 28 metals, its plasma frequencies missed the measured ones by 13% in the median and were mostly too high, most of all in the magnets Fe and FeSn, at 1.7 and 2.6 times the measured."}, "notes": ["BoltzTraP2 interpolated the bands from 330 irreducible k-points. The sums over the Fermi surface are at 300 K, without spin–orbit coupling. The plasma frequency is Drude's, unscreened. All electrons are taken to have one mean free path λ, which isn't calculated. Correlations that make electrons heavier are left out."], "structure": {"cell": {"a": 3.408, "c": 13.308}, "sites": [["Sc", "2g", 0, 0, 0.1232], ["Sc", "2g", 0, 0, 0.3757], ["Au", "1c", 0.5, 0.5, 0], ["Al", "1d", 0.5, 0.5, 0.5], ["Al", "2h", 0.5, 0.5, 0.2519]], "relaxed_in": "r²SCAN", "starting_structure": "a calculated one from the Alexandria database"}, "values": {"plasma_frequency_eV": 3.19, "rms_fermi_velocity_1e5_m_per_s": 3.71, "resistivity_times_mean_free_path_1e-16_ohm_m2": 19.4, "lowest_plasma_frequency_eV": 2.37, "highest_plasma_frequency_eV": 3.53, "resistivity_times_mean_free_path_along_best_axis_1e-16_ohm_m2": 16.0, "resistivity_times_mean_free_path_along_worst_axis_1e-16_ohm_m2": 33.5}, "ground_state": {"method": "r²SCAN", "program": "dft", "energy_above_hull_meV_per_atom": 30, "magnetic_order": "none"}, "notes_on_the_results": {"notes": ["The plasma frequency is 3.53 eV in the ab plane and 2.37 along c, with a root mean square of 3.19. On their own k-mesh, these sums have 0.55 states per eV and atom at the Fermi level.", "The resistivity times λ is 16.0 × 10⁻¹⁶ Ω m² in the ab plane and 33.5 along c, with a harmonic mean of 19.4."]}, "run_times": {"this_property": ["r²SCAN single point with band energies, 2 runs (8 atoms, 256 k-points): 17 s (bands at 63 k-points) and 23 s (bands at 144 k-points) on 4 vCPUs (AMD EPYC).", "r²SCAN single point with band energies, 3 runs (8 atoms, 256 k-points): from 10 s to 16 s (both of those: bands at 320 k-points) on 16 vCPUs (AMD EPYC), summing to 36 s.", "BoltzTraP2, band interpolation and Boltzmann transport, 3 runs (8 atoms, 7 bands): from 5 s (63 irreducible k-points) to 6 s (330 irreducible k-points) on 4 vCPUs (AMD EPYC), summing to 16 s.", "Together these used 13 vCPU-minutes."]}}